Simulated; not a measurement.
{"formula": "Ge3N4", "space_group": "P6_3/m", "property": "Seebeck coefficient against doping and temperature", "of": {"carriers": "holes"}, "method": {"name": "Boltzmann equation at a constant relaxation time, on r²SCAN's bands with spin–orbit coupling", "program": "The DFT code and BoltzTraP2 26.3.1", "known_error": "In our only tests with gaps over 1 eV in r²SCAN, on three oxides and TiCoSb, whose gaps reach 2.2 eV, it fell short of all 14 measured coefficients, typically by a third."}, "notes": ["BoltzTraP2 interpolated the bands from 87 k-points that symmetry leaves distinct, and misses further points near the edges by about 1 meV.", "Each mass is that of one parabolic band with as many holes and the same conductivity or Seebeck coefficient.", "The values without an axis are for grains of all orientations side by side.", "While one sign of carrier conducts, the coefficient depends on how the relaxation time changes with energy, and not on its length. The second set of values has scattering in proportion to the density of states, which in doped crystals missed measurements by more, nearly always falling short, and sometimes had the wrong sign.", "Doping only moves the Fermi level in the static crystal's bands, which is crude at 10²¹ per cm³. Phonon drag and polarons are left out, and whether the crystal can be so doped or so heated isn't calculated.", "The remaining notes are on the crystal's structure and ground state.", "The gap in r²SCAN is typically 20 to 30% too narrow, by our tests."], "caution": "Some of these results are doubtful; see the notes after them.", "structure": {"cell": {"a": 8.043, "c": 3.08}, "sites": [["Ge", "6h", 0.1713, 0.4063, 0.25], ["N", "2c", "1/3", "2/3", 0.25], ["N", "6h", 0.3306, 0.3028, 0.25]], "relaxed_in": "r²SCAN", "starting_structure": "a calculated one from the Materials Project"}, "values": {"net_doping_per_cm3": [1e+18, 1e+19, 1e+20, 1e+21], "seebeck_coefficient_microvolt_per_K": {"300 K": [713, 514, 316, 122], "600 K": [772, 574, 375, 177], "900 K": [801, 603, 404, 204]}, "seebeck_coefficient_with_scattering_by_density_of_states_microvolt_per_K": {"300 K": [693, 495, 299, 114], "600 K": [763, 564, 366, 172], "900 K": [797, 598, 400, 202]}, "seebeck_coefficient_by_axis_microvolt_per_K": {"a": {"300 K": [709, 510, 313, 127], "600 K": [775, 577, 379, 181], "900 K": [805, 607, 408, 209]}, "c": {"300 K": [714, 516, 317, 121], "600 K": [771, 573, 374, 175], "900 K": [800, 601, 402, 202]}}, "conductivity_over_relaxation_time_1e18_per_ohm_m_s": {"300 K": [0.0091, 0.091, 0.92, 9.7], "600 K": [0.0096, 0.096, 0.96, 9.7], "900 K": [0.0095, 0.095, 0.95, 9.4]}, "conductivity_over_relaxation_time_by_axis_1e18_per_ohm_m_s": {"a": {"300 K": [0.0034, 0.034, 0.34, 3.5], "600 K": [0.0035, 0.035, 0.35, 3.6], "900 K": [0.0036, 0.036, 0.36, 3.6]}, "c": {"300 K": [0.021, 0.21, 2.1, 22], "600 K": [0.022, 0.22, 2.2, 22], "900 K": [0.021, 0.21, 2.1, 21]}}, "fermi_level_below_the_valence_band_top_eV": {"300 K": [-0.15, -0.09, -0.03, 0.06], "600 K": [-0.35, -0.23, -0.11, 0.04], "900 K": [-0.56, -0.38, -0.2, 0.0]}, "conductivity_mass_in_electron_masses": {"300 K": [3.1, 3.1, 3.1, 2.9], "600 K": [2.9, 2.9, 2.9, 2.9], "900 K": [3.0, 3.0, 3.0, 3.0]}, "seebeck_mass_in_electron_masses": {"300 K": [5.5, 5.5, 5.4, 4.6], "600 K": [4.3, 4.3, 4.3, 3.9], "900 K": [3.6, 3.6, 3.6, 3.3]}, "highest_power_factor_over_relaxation_time_1e10_W_per_m_K2_s": {"300 K": 15, "600 K": 30, "900 K": 39}, "doping_at_that_power_factor_per_cm3": {"300 K": 6e+20, "600 K": 1e+21, "900 K": 1e+21}, "seebeck_coefficient_at_that_power_factor_microvolt_per_K": {"300 K": 160, "600 K": 177, "900 K": 204}, "gap_of_these_bands_eV": 2.67}, "ground_state": {"method": "r²SCAN", "program": "dft", "energy_above_hull_meV_per_atom": 0, "magnetic_order": "none"}, "notes_on_the_results": {"notes": ["The bands have a gap of 2.67 eV, against a gap of 2.67 eV without spin–orbit coupling.", "Within 0.3 eV of their top, the valence bands have maxima at Γ (one valley) and at K (2 valleys, 0.09 eV lower). Valleys with a barrier of under 15 meV between them count as one.", "The highest power factor is sought among the dopings of 10¹⁷ to 10²¹ per cm³ that give the coefficient the carriers' own sign, and leave the Fermi level within 0.5 eV of the gap. At 600 and 900 K it is still rising at one of those limits."]}, "run_times": {"this_property": ["r²SCAN+SOC single point with band energies, 3 runs (14 atoms, 72 k-points): from 36 s (bands at 35 k-points) to 82 s (bands at 61 k-points) on 16 vCPUs, summing to 2.6 min.", "BoltzTraP2, band interpolation and Boltzmann transport (14 atoms, 8 bands, 87 irreducible k-points): 6 s on 4 vCPUs (AMD EPYC).", "BoltzTraP2, band interpolation and search for valleys (14 atoms, 8 bands, 87 irreducible k-points): 2 s on 4 vCPUs (AMD EPYC).", "Together these used 42 vCPU-minutes."]}}